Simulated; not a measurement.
{"formula": "ZnO", "space_group": "F-43m", "property": "point defect", "of": {"defect": "Li on Zn's site"}, "method": {"name": "r²SCAN supercell at one k-point, searched from several starting structures in PBEsol, corrected for its size, and set against HSE06's band edges", "program": "VASP 6.6.1, with our DFT code for the band edges and the permittivity, and pydefect 0.10.1 for the correction", "known_error": "Twenty-four acceptors' levels were 0.26 eV from measured ones on average, and mostly too deep, and localised holes were up to 0.8 eV too deep; formation energies were 0.5 eV off for Schottky and Frenkel pairs, nearly all in halides, and a like calculation of neutral oxygen vacancies was 0.8 eV off."}, "notes": ["Charges from +1 to −1 were calculated, in a supercell of 54 atoms whose images lie 9.7 Å apart. There, at one mean-value k-point, away from Γ, VASP relaxed seven defect structures with PBEsol, and then, with r²SCAN, the best at each charge that the defect held. A relaxation stops, often at its first step in the second functional, once it is predicted to gain under 4 meV more in the first or 8 meV in the second, and that gain is counted. One that runs out of steps may have up to 50 meV left. The size correction (after Kumagai and Oba) uses a static permittivity of 9.3.", "The remaining notes are on the crystal's structure and ground state.", "A real form can lie above another if it is made at high pressure or temperature. DFT can also misrank two forms, as r²SCAN puts rutile above anatase, and hcp Co above bcc.", "The gap of an oxide of Zn, Cd, In or tetravalent Sn in r²SCAN is often half the real one."], "caution": "Some of these results are doubtful; see the notes after them.", "values": {"host_band_gap_eV": 2.4, "stable_charges": [0, -1], "further_charges_may_be_stable": true, "transition_levels": [{"charges": "0/-1", "above_valence_band_eV": 0.13, "below_conduction_band_eV": 2.28}], "formation_energy_with_fermi_level_at_valence_band_top_eV": {"+1": 2.27, "0": 1.94, "-1": 2.06}, "formation_energy_with_fermi_level_in_mid_gap_eV": 0.86, "growth_for_these_energies": {"favours_the_defect": "most", "chemical_potentials_from_elements_at_0_K_eV": {"Li": -2.48, "Zn": -2.15}, "in_equilibrium_with": ["O₂ gas at 1000 K and 1 bar", "solid Li₁₀Zn₄O₉ from the Materials Project"]}, "unpaired_electrons": {"0": 1, "-1": 0}}, "measured": ["Measured on ZnO (P63mc): defect level above the valence band 280 meV (for Li, acceptor, Zn site).", "Measured on ZnO (P63mc): defect level above the valence band 700 meV (for Li, deep acceptor, from zero-phonon energy via Huang-Rhys analysis, photoluminescence).", "Measured on ZnO (P63mc): defect level above the valence band 300 meV (for Li, shallow acceptor, approximate).", "Measured on ZnO (P63mc): defect level above the valence band 800 meV (for Li, deep acceptor).", "Measured on ZnO (P63mc): defect level above the valence band 0.85 eV (for Li, acceptor, deep state, EPR).", "Measured on ZnO (P63mc): defect level above the valence band 280 meV (single crystal, for Li, acceptor, Li on Zn site, DLTS)."], "structure": {"cell": {"a": 4.553}, "sites": [["Zn", "4a", 0, 0, 0], ["O", "4c", 0.25, 0.25, 0.25]], "relaxed_in": "r²SCAN", "starting_structure": "a calculated one from the Materials Project"}, "ground_state": {"method": "r²SCAN", "program": "our DFT code", "energy_above_hull_meV_per_atom": 9, "magnetic_order": "none"}, "notes_on_the_results": {"notes": ["Aligned by the mean electrostatic potential, HSE06's valence-band top lies 0.91 eV below r²SCAN's, and its conduction-band bottom 0.37 eV above r²SCAN's, whose gap is 1.13 eV with the supercell's settings. Unless it is said below, a deep level stays put while those edges move, so its depth changes by that edge's shift.", "At the level (0/−1) the hole is localised on a single O (one with 1 Li and 3 Zn neighbours), though it is at the point of spreading. Its energy is taken from the orbital that it empties, in the distorted cell with that orbital filled, since r²SCAN would spread it out, and moves with the valence-band top from r²SCAN to HSE06. In our tests holes that spread this far over their neighbours came out 0.2 to 0.3 eV too deep in a cell of the usual size. So this acceptor may really be shallow. It isn't known whether the defect can turn positive, since no starting structure put a second hole into the first one's distortion.", "At a charge of −1, it has 4 O at 1.94 to 1.97 Å, where Zn had 4 O at 1.97 Å. At a charge of 0 the defect has the localised hole. 44% of its orbital is on one O, with 9% on one Zn and 6% on another O nearby. The first O's 3 bonds to Zn, of 1.93 Å, lengthen by 0.15 Å, and its bond to Li, of 1.97 Å, lengthens by 0.26 Å.", "At a charge of +1 it or the atoms near it can rearrange, but the best such structure that was found misses being stable by 0.34 eV where it comes nearest: it has 4 O at 1.88 to 1.95 Å, where Zn had 4 O at 1.97 Å, and lies 0.4 Å off the site, and 2 O atoms have moved 0.8 to 0.9 Å off their sites.", "These further numbers aren't settled. The distortion that traps the hole costs 0.91 eV, so that its light would peak at 1.36 eV.", "O₂ is taken as no richer than at 1000 K and 1 bar, and all else is at 0 K. With the Fermi level less than 0.34 eV below the conduction-band bottom its energy is below zero, so it would form until it had pushed the Fermi level back.", "Only the nearest neighbours are listed, so longer bonds may be left out. HSE06 often makes so wide a gap too narrow, by a few tenths of an eV or, in the widest, by over 2 eV, so levels may lie further from one edge or both than is given, and one just inside the true gap may be missed. The edges' error also passes into the formation energies of charged states, and of those with a shallow or localised carrier.", "The remaining notes are on the crystal's structure and ground state.", "The crystal lies 9 meV per atom above another structure of this formula, a measured one (COD 2300450) in space group P6_3mc."]}, "run_times": {"this_property": ["Our DFT code, r²SCAN single point (2 atoms, 7×7×7 k-mesh): 4 s on 4 vCPUs (AMD EPYC).", "Our DFT code, HSE06 single point (2 atoms, 9×9×9 k-mesh): 6 s on 16 vCPUs (AMD EPYC).", "Our DFT code, r²SCAN single point with band energies (2 atoms, 9×9×9 k-mesh, bands at 4 k-points): 6 s on 4 vCPUs (Intel Xeon).", "Our DFT code, r²SCAN DFPT Γ-point phonons, permittivity and Born charges with their ground state (2 atoms, 10×10×10 k-mesh, further k-points of its own for the field's response): 13 s on 4 vCPUs (AMD EPYC).", "pydefect, finite-size charge corrections, 9 runs: 2 to 3 s each on 4 vCPUs (AMD EPYC), summing to 19 s.", "Its runs, timed or not, include those on the perfect crystal, and any on an element, but not those behind its hull of competing phases."]}}